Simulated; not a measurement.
{"formula": "CsTl2ZnBr5", "space_group": "I4/mcm", "property": "orbital make-up of the electronic states", "method": {"name": "r²SCAN+rVV10, with Löwdin's projections of the states", "program": "our DFT code", "known_error": "In our tests on 61 crystals, our DFT code and VASP agreed within 0.05 eV on a centre and 1 point on a share nine times in ten, but another choice of orbitals often changes a share by 10 to 60% of itself, and typically moves a centre by 0.1 eV, or by 0.3 for an early metal's d and 0.7 for a metal's p."}, "notes": ["Our DFT code projects the states on free atoms' orbitals, made orthogonal by Löwdin's method, and our own script averages over energy, so counts and shares are approximate.", "A shell's centre is the mean energy of the middle 80% of its filled states, over all its element's atoms, and its marks are the means around their 10% and 90% points. Its count includes its share of the bonds, so a formally empty shell has one too.", "In our tests against measurement (in arXiv:1505.05245 and arXiv:2007.11150), r²SCAN put the d states of Zn and Cd 1.6 to 3.2 eV too high.", "Energies are from the valence-band top, and states are counted down to −17 eV. A shell may have gaps between its marks, so its centre is a mean and needn't be a level. Weight in a distant band can pull a mark far out, and the centre too.", "The shares of the highest filled and the lowest empty state are means over any states that are degenerate with them. Those within 0.3 eV can differ, since a flatter band nearby can outweigh that state.", "The rest of the states lies in shells that aren't named, such as most elements' outer s, or in no orbital, as between the atoms. Most metals' empty p shells aren't projected on, so their neighbours' counts and shares take in part of that weight.", "The empty d shell of Cs isn't projected on, so the other atoms' shares take in part of that weight.", "These states are calculated without spin–orbit coupling, which would split Br 4p, Cs 5p and Tl 6p.", "The remaining notes are on the crystal's structure and ground state.", "Without spin–orbit coupling, the gap in r²SCAN+rVV10 of a halide of Tl or Pb is typically about 10% too narrow.", "With spin–orbit coupling a gap in r²SCAN+rVV10 is usually too narrow, so it needn't be nearer the real one than the gap without."], "structure": {"cell": {"a": 8.871, "c": 14.949}, "sites": [["Cs", "4a", 0, 0, 0.25], ["Tl", "8h", 0.1567, 0.6567, 0], ["Zn", "4b", 0, 0.5, 0.25], ["Br", "4c", 0, 0, 0], ["Br", "16l", 0.1496, 0.6496, 0.3507]], "relaxed_in": "r²SCAN+rVV10", "starting_structure": "a calculated one from the Alexandria database"}, "values": {"filled_shells": {"Cs 5p": {"electrons_per_atom": 6.0, "centre_eV": -6.8, "lower_mark_eV": -6.9, "upper_mark_eV": -6.5}, "Tl 6s": {"electrons_per_atom": 1.9, "centre_eV": -3.45, "lower_mark_eV": -4.9, "upper_mark_eV": -0.4}, "Tl 6p": {"electrons_per_atom": 0.8, "centre_eV": null, "lower_mark_eV": null, "upper_mark_eV": -0.9}, "Zn 3d": {"electrons_per_atom": 10.0, "centre_eV": -6.03, "lower_mark_eV": -6.1, "upper_mark_eV": -5.4}, "Br 4p": {"electrons_per_atom": 5.5, "centre_eV": -1.62, "lower_mark_eV": -3.8, "upper_mark_eV": -0.5}}, "shares_within_0.3_eV_of_the_valence_band_top_percent": {"Br 4p": 77, "Tl 6s": 19, "Tl 6p": 3, "the rest": 1}, "shares_within_0.3_eV_of_the_conduction_band_bottom_percent": {"Tl 6p": 56, "Br 4p": 12, "Tl 6s": 1, "the rest": 31}, "shares_of_the_highest_filled_state_percent": {"Br 4p": 77, "Tl 6s": 20, "Tl 6p": 1, "the rest": 1}, "shares_of_the_lowest_empty_state_percent": {"Tl 6p": 58, "Br 4p": 15, "the rest": 27}}, "ground_state": {"method": "r²SCAN+rVV10", "program": "our DFT code", "energy_above_hull_meV_per_atom": 0, "magnetic_order": "none"}, "notes_on_the_results": {"notes": ["Part of Tl 6p lies far down, among the s bands, which pull its lower mark down to −14.1 eV, and can pull its centre too, which comes out at −4.23 eV, so neither is given as a value.", "The highest energy at which Cs 5p holds most of the states is −6.63 eV, and the next band begins 0.50 eV above that."]}, "run_times": {"this_property": ["Our DFT code, r²SCAN+rVV10 single point with density of states (18 atoms, 4×4×4 k-mesh, 8×8×8 k-mesh for the density of states): 44 s on 16 vCPUs (Intel Xeon)."]}}